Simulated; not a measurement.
{"material": "amorphous SiO₂/largely crystalline HfO₂ with an oxide layer of 50% Ge and 50% Ti", "family": "dipole layers between amorphous silica and largely crystalline hafnia", "design": {"dopant": "Ge", "codopant": "Ti", "share": 50}, "added_cations_1e14_per_cm2": {"Ge": 3.63, "Ti": 3.63}, "method": "Learned potentials made this structure. NEP89 quenched the two films, and PET-MAD relaxed them, and then, with every mass set to 25 u, melted the middle of the stack at 5000 K, held it at 3200 K for 4.5 ps, cooled it to 1400 K in 9 ps and then to 100 K, and relaxed it. r²SCAN at 500 eV (PAW, Γ point, dipole correction) then relaxed it for up to 12 steps, towards 0.12 eV/Å. Atoms tagged 0 stayed where the potentials put them, and those tagged 2 moved as one body. The undoped stacks' and crystalline oxides' values were calculated beforehand in the DFT code, with the same PAW files. A threshold shift is the vacuum step of a blank, which is the same stack with a layer of HfO₂, less this stack's.", "check_against_measurements": "This method missed its check: for six elements, differences between mean shifts were 0.32 V off, where 0.25 was allowed and predicting no change gives 0.44. That supports a large change's direction, and not its size. The other quantities are unchecked. No measured shift was compared for Ge. Measured with Ti alone, in other stacks: about +0.25 V for 1 nm of its oxide (Maeng et al., Applied Physics Letters 96, 082905, 2010).", "limits": "There is no silicon channel, gate metal or fixed charge, and the layer was put at the interface by hand. The potentials have no explicit long-range electrostatics. PET-MAD's energies favour large dipoles more than r²SCAN's do, so it probably exaggerates differences between layers. The slab's free faces can set its gap. The melt's height is fixed by an assumed volume for each oxide, which the added thickness mostly repeats.", "note": "This is one small glass. Its step scatters from glass to glass by 0.6 to 1.2 V, depending on the layer, so only the mean of many is a prediction. A state's shares are as the DFT code divides it among the atoms, and another division would give other shares.", "zero_of_the_shifts": "The blank only adds HfO₂ to HfO₂, which should shift nothing, yet its vacuum step lies 0.26 ± 0.05 V from that of the stack with no layer, for an unknown cause. So the zero of these shifts is unsure by about that much, and those from the blank were mostly more negative than the measured ones. This layer's mean shift is negative from the blank and positive from the stack with no layer, so the calculation doesn't show which way it moves a threshold.", "threshold_shift_of_all_cells_V": {"mean": -0.12, "standard_error": 0.07, "cells": 124, "mean_from_the_stack_with_no_layer": 0.134}, "r2SCAN": {"vacuum_step_hafnia_less_silica_eV": -1.402, "slab_gap_eV": 3.187, "highest_filled_state_shares": {"O": 0.95, "Si": 0.02, "Hf": 0.02, "Ge": 0.0, "Ti": 0.01}, "lowest_empty_state_shares": {"O": 0.24, "Si": 0.02, "Hf": 0.01, "Ge": 0.03, "Ti": 0.7}, "threshold_shift_V": -0.389, "largest_force_left_eV_per_angstrom": 0.116, "dopants": {"Ge": {"effective_coordination_number": 4.4, "oxygen_bond_angstrom": 1.793, "share_of_its_oxygens_on_Si": 0.06, "share_of_its_oxygens_on_Hf": 0.81}, "Ti": {"effective_coordination_number": 3.76, "oxygen_bond_angstrom": 1.827, "share_of_its_oxygens_on_Si": 0.18, "share_of_its_oxygens_on_Hf": 0.76}}, "Si_O_Si_bridges": 43, "oxygens_on_one_Si": 10, "O_O_bonds": 0}, "structure_from_the_learned_potentials": {"cell_angstrom": [10.5, 10.5, 29.0], "elements": "O O Si O Si O Si O O O O Si O Si O O Si O O O O O O Si O O O O Si O O O Si Si Si O O Si O O Si O Si O O Si Si O O Si O Si Si O Si Si O O O O O O O O O O O Si O O Si Si Hf O O Hf O Hf Hf O O O O O O Hf O Hf O O O O O Hf Hf O Hf Hf O O Hf Hf O O Hf Hf Hf O O Hf O Hf O O O O O O Hf Hf O O O Hf O Hf O O O O O O O O O O O O Hf O O O Hf Hf O Ge Ti O O O O O Ti Ge O O Ti Ti O Ge O O O O O Ge O O", "tags": "111000110001001010101111110011110111101001001100010100001011100110110101222222112212222211212222122111211211212111222212121211211121111121121121111111111111111111111111", "positions_angstrom": [[7.221, 2.846, 10.436], [3.875, 5.409, 9.903], [0.963, 7.097, 11.321], [10.055, 2.446, 8.982], [4.059, 4.326, 6.032], [10.076, 6.903, 7.823], [1.403, 8.332, 13.882], [8.974, 5.911, 14.595], [9.13, 8.247, 5.945], [6.52, 6.773, 7.787], [8.006, 0.011, 5.877], [5.712, 7.575, 12.97], [5.602, 4.932, 5.966], [1.937, 6.441, 5.724], [1.216, 7.463, 9.775], [5.473, 0.71, 6.614], [5.031, 5.326, 11.041], [7.048, 4.171, 8.019], [7.391, 7.306, 12.652], [9.766, 10.467, 7.73], [9.246, 0.32, 10.142], [5.52, 8.313, 9.854], [4.281, 0.198, 10.23], [3.258, 1.308, 9.535], [3.657, 2.886, 9.683], [9.826, 6.853, 11.62], [3.003, 5.303, 5.186], [2.064, 6.485, 7.349], [8.3, 0.082, 11.396], [4.889, 4.117, 12.046], [1.409, 4.343, 9.215], [4.881, 6.606, 12.027], [3.913, 1.186, 6.458], [8.491, 7.728, 11.417], [7.513, 4.234, 9.623], [5.535, 7.171, 14.562], [1.378, 8.349, 12.247], [9.46, 9.825, 6.24], [6.527, 5.348, 10.329], [7.665, 1.368, 8.071], [1.809, 9.397, 5.981], [8.036, 7.747, 9.88], [6.841, 5.403, 6.963], [6.835, 9.361, 7.99], [8.799, 9.192, 12.073], [0.013, 3.711, 9.83], [6.793, 7.977, 8.845], [0.389, 10.054, 5.456], [3.007, 0.001, 5.749], [5.382, 9.64, 10.822], [3.948, 2.685, 5.74], [3.069, 4.279, 9.057], [1.074, 7.456, 8.184], [0.328, 6.162, 5.419], [9.141, 1.09, 8.746], [9.542, 6.713, 6.297], [7.859, 3.139, 15.559], [3.537, 4.511, 7.512], [0.63, 0.883, 12.73], [6.81, 10.386, 10.798], [1.788, 5.809, 11.81], [3.166, 1.264, 7.904], [1.465, 8.93, 7.544], [0.349, 3.096, 11.292], [5.291, 9.057, 12.394], [2.218, 7.992, 5.219], [8.338, 1.348, 12.363], [7.216, 2.517, 12.061], [8.254, 5.712, 6.184], [1.805, 1.083, 10.229], [6.946, 0.243, 7.12], [1.332, 1.812, 11.635], [9.825, 8.956, 23.377], [2.822, 2.458, 21.808], [8.071, 4.862, 23.804], [8.074, 1.048, 22.288], [9.82, 2.461, 21.805], [4.573, 1.048, 22.292], [1.385, 5.187, 18.452], [7.184, 9.566, 18.884], [2.822, 7.706, 21.792], [1.074, 10.1, 23.809], [10.057, 2.164, 15.003], [8.077, 10.105, 23.81], [9.824, 5.179, 21.989], [6.324, 8.957, 23.381], [6.322, 10.433, 21.999], [1.075, 6.294, 22.272], [7.958, 1.372, 20.198], [6.39, 2.351, 17.725], [4.57, 10.104, 23.814], [0.944, 9.032, 19.633], [9.829, 7.707, 21.789], [2.824, 3.712, 23.39], [6.323, 3.715, 23.385], [8.071, 2.419, 23.761], [2.764, 2.481, 19.703], [9.822, 3.713, 23.387], [9.825, 10.433, 21.993], [7.68, 8.096, 15.71], [1.197, 0.776, 14.67], [9.8, 2.28, 19.66], [4.575, 2.417, 23.765], [3.322, 4.265, 18.994], [6.064, 8.182, 19.709], [1.074, 1.047, 22.287], [4.254, 2.783, 13.353], [0.563, 4.349, 13.807], [1.073, 7.658, 23.747], [10.018, 7.632, 19.614], [1.074, 4.856, 23.805], [8.056, 5.253, 18.605], [9.373, 2.964, 17.746], [8.218, 0.394, 16.5], [6.324, 5.18, 21.984], [8.076, 7.664, 23.743], [6.319, 2.459, 21.805], [2.825, 5.177, 21.991], [2.807, 8.136, 19.572], [8.074, 6.297, 22.27], [4.625, 6.567, 20.065], [4.575, 4.861, 23.805], [7.985, 6.768, 19.965], [2.823, 8.955, 23.38], [9.832, 0.469, 18.707], [3.116, 3.276, 16.334], [1.069, 2.414, 23.762], [5.653, 7.213, 17.757], [0.905, 3.649, 19.621], [2.544, 1.819, 17.812], [6.325, 7.71, 21.791], [2.735, 9.491, 18.045], [1.187, 6.537, 20.137], [4.48, 9.17, 20.032], [1.197, 1.194, 20.111], [3.349, 4.38, 14.373], [4.577, 7.663, 23.743], [2.95, 6.599, 18.173], [6.445, 2.63, 19.717], [2.823, 10.431, 21.996], [2.711, 2.363, 12.255], [4.629, 1.746, 20.104], [4.574, 6.296, 22.27], [9.191, 3.947, 14.16], [2.195, 9.59, 14.407], [8.6, 9.964, 17.95], [2.01, 5.305, 13.59], [9.125, 4.627, 9.801], [5.894, 1.872, 12.691], [7.872, 3.833, 12.748], [10.326, 8.455, 14.404], [2.741, 1.914, 14.907], [8.765, 7.601, 14.337], [4.517, 5.577, 18.498], [1.576, 4.396, 16.662], [7.173, 5.425, 16.61], [6.194, 3.57, 16.451], [1.379, 0.094, 18.19], [9.387, 8.425, 17.897], [6.392, 6.969, 16.144], [4.623, 4.719, 16.859], [1.953, 6.913, 14.418], [8.294, 3.831, 19.889], [9.96, 5.922, 18.346], [6.065, 4.654, 19.024], [8.977, 1.961, 16.38], [0.673, 0.232, 16.542], [5.093, 2.758, 15.337]]}, "structure_after_r2SCAN": {"cell_angstrom": [10.5, 10.5, 29.0], "elements": "O O Si O Si O Si O O O O Si O Si O O Si O O O O O O Si O O O O Si O O O Si Si Si O O Si O O Si O Si O O Si Si O O Si O Si Si O Si Si O O O O O O O O O O O Si O O Si Si Hf O O Hf O Hf Hf O O O O O O Hf O Hf O O O O O Hf Hf O Hf Hf O O Hf Hf O O Hf Hf Hf O O Hf O Hf O O O O O O Hf Hf O O O Hf O Hf O O O O O O O O O O O O Hf O O O Hf Hf O Ge Ti O O O O O Ti Ge O O Ti Ti O Ge O O O O O Ge O O", "tags": "111000110001001010101111110011110111101001001100010100001011100110110101222222112212222211212222122111211211212111222212121211211121111121121121111111111111111111111111", "positions_angstrom": [[7.163, 2.909, 10.464], [3.823, 5.492, 9.856], [0.963, 7.352, 11.328], [10.055, 2.446, 8.982], [4.059, 4.326, 6.032], [10.076, 6.903, 7.823], [1.399, 8.796, 13.823], [9.033, 6.444, 14.432], [9.13, 8.247, 5.945], [6.52, 6.773, 7.787], [8.006, 0.011, 5.877], [5.67, 7.692, 12.895], [5.602, 4.932, 5.966], [1.937, 6.441, 5.724], [1.206, 7.577, 9.763], [5.473, 0.71, 6.614], [4.988, 5.417, 10.985], [7.048, 4.171, 8.019], [7.313, 7.398, 12.548], [9.766, 10.467, 7.73], [9.223, 0.326, 10.154], [5.526, 8.34, 9.848], [4.269, 0.252, 10.182], [3.223, 1.351, 9.527], [3.578, 2.937, 9.686], [9.842, 7.014, 11.617], [3.003, 5.303, 5.186], [2.064, 6.485, 7.349], [8.259, 0.172, 11.406], [4.818, 4.175, 11.937], [1.368, 4.412, 9.146], [4.842, 6.669, 12.01], [3.913, 1.186, 6.458], [8.456, 7.796, 11.396], [7.478, 4.272, 9.625], [5.504, 7.426, 14.505], [1.299, 8.679, 12.184], [9.46, 9.825, 6.24], [6.494, 5.424, 10.286], [7.665, 1.368, 8.071], [1.809, 9.397, 5.981], [8.064, 7.809, 9.85], [6.841, 5.403, 6.963], [6.835, 9.361, 7.99], [8.726, 9.267, 12.137], [-0.004, 3.753, 9.789], [6.793, 7.977, 8.845], [0.389, 10.054, 5.456], [3.007, 0.001, 5.749], [5.357, 9.698, 10.771], [3.948, 2.685, 5.74], [3.027, 4.331, 9.04], [1.074, 7.456, 8.184], [0.328, 6.162, 5.419], [9.141, 1.09, 8.746], [9.542, 6.713, 6.297], [7.881, 3.765, 15.456], [3.537, 4.511, 7.512], [0.502, 1.068, 12.732], [6.784, 10.447, 10.794], [1.872, 6.141, 11.84], [3.166, 1.264, 7.904], [1.465, 8.93, 7.544], [0.421, 3.218, 11.255], [5.205, 9.153, 12.331], [2.218, 7.992, 5.219], [8.292, 1.435, 12.363], [7.224, 2.658, 12.106], [8.254, 5.712, 6.184], [1.785, 1.121, 10.248], [6.946, 0.243, 7.12], [1.329, 1.891, 11.636], [9.874, 9.83, 23.322], [2.87, 3.332, 21.753], [8.119, 5.736, 23.748], [8.123, 1.922, 22.233], [9.869, 3.334, 21.75], [4.621, 1.922, 22.236], [1.435, 5.968, 18.344], [7.232, 10.351, 18.89], [2.871, 8.58, 21.736], [1.122, 10.974, 23.754], [10.076, 2.694, 14.947], [8.125, 10.978, 23.754], [9.873, 6.053, 21.934], [6.373, 9.831, 23.326], [6.371, 11.307, 21.944], [1.124, 7.168, 22.216], [8.013, 2.194, 20.154], [6.515, 3.087, 17.701], [4.619, 10.978, 23.759], [1.004, 9.802, 19.519], [9.877, 8.58, 21.734], [2.873, 4.586, 23.334], [6.372, 4.589, 23.33], [8.12, 3.292, 23.705], [2.788, 3.276, 19.656], [9.871, 4.586, 23.332], [9.874, 11.307, 21.938], [7.635, 8.662, 15.482], [1.208, 1.229, 14.631], [9.846, 3.058, 19.567], [4.624, 3.29, 23.71], [3.336, 5.086, 19.038], [6.116, 8.948, 19.655], [1.122, 1.921, 22.232], [4.226, 2.999, 13.389], [0.623, 4.704, 13.711], [1.122, 8.532, 23.692], [10.061, 8.4, 19.553], [1.123, 5.73, 23.75], [8.076, 6.06, 18.542], [9.447, 3.668, 17.63], [8.215, 1.066, 16.449], [6.372, 6.054, 21.928], [8.125, 8.538, 23.687], [6.368, 3.333, 21.749], [2.874, 6.05, 21.936], [2.883, 8.893, 19.504], [8.123, 7.171, 22.214], [4.648, 7.371, 20.0], [4.624, 5.735, 23.75], [8.034, 7.566, 19.93], [2.872, 9.829, 23.324], [9.865, 1.224, 18.642], [3.15, 3.883, 16.263], [1.118, 3.287, 23.707], [5.754, 7.86, 17.675], [0.941, 4.428, 19.494], [2.572, 2.553, 17.784], [6.374, 8.583, 21.735], [2.85, 10.262, 18.0], [1.256, 7.334, 20.062], [4.54, 9.944, 19.962], [1.224, 1.994, 20.075], [3.411, 4.765, 14.256], [4.626, 8.537, 23.687], [3.025, 7.363, 18.066], [6.489, 3.438, 19.675], [2.872, 11.305, 21.94], [2.726, 2.306, 12.334], [4.668, 2.57, 20.056], [4.623, 7.169, 22.215], [9.228, 4.458, 14.034], [2.24, 10.049, 14.306], [8.628, 10.702, 17.92], [2.036, 5.739, 13.626], [9.095, 4.646, 9.781], [5.924, 2.102, 12.856], [7.947, 4.01, 12.654], [10.347, 9.002, 14.388], [2.726, 2.389, 14.97], [8.794, 8.154, 14.182], [4.557, 6.314, 18.445], [1.684, 5.117, 16.583], [7.235, 6.028, 16.558], [6.224, 4.188, 16.365], [1.444, 0.793, 18.151], [9.374, 9.146, 17.841], [6.414, 7.522, 16.044], [4.663, 5.313, 16.846], [1.914, 7.379, 14.401], [8.362, 4.624, 19.77], [9.999, 6.683, 18.305], [6.09, 5.433, 19.04], [8.985, 2.622, 16.325], [0.729, 0.744, 16.507], [5.106, 3.256, 15.354]]}, "run_times": ["melt and quench of 2 cells with the learned potential PET-MAD, 64 runs (168 atoms): 2,103 to 5,665 s each on 4 vCPUs (AMD EPYC, Intel Xeon).", "r²SCAN relaxation, 126 runs (168 atoms): 106 to 608 s each on 16 vCPUs (AMD EPYC, Intel Xeon).", "HSE06 single point, 4 runs (168 atoms): 455 to 755 s each on 16 vCPUs (AMD EPYC)."]}